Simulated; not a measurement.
{"formula": "CsAgOsBr6", "space_group": "P312", "property": "relaxed structure and formation energy", "method": {"name": "r²SCAN+rVV10", "program": "dft"}, "notes": ["A learned potential took the relaxation's first steps, and DFT finished it. No distortion of lower symmetry was looked for, except any that an order of spins or orbitals brings, so the crystal may be unstable against one.", "The values with spin–orbit coupling rest on a further run, with no atom moved and the spins started along c. All the others leave it out.", "The hull is built from a list of measured and predicted phases of these elements, in the same method. Most of those were relaxed by a learned potential and then loosely by DFT, which in a few left the potential's cell as it was.", "In our tests the cohesive energies of 22 transition metals missed by 0.4 eV per atom on average, and a compound carries its elements' errors in proportion.", "The formation energy is relative to bcc Cs, fcc Ag, hcp Os and solid Br₂.", "Our list of phases has no other structure of this formula, so none was compared.", "Its gap is called direct or indirect in the zone of the magnetic cell, which is twice as large as the crystal's primitive cell and folds its bands.", "Its two gaps alone don't show whether spin–orbit coupling has inverted the bands.", "Without a U, the gap in r²SCAN+rVV10 of a compound with moments on an open d shell can be several times too narrow.", "With spin–orbit coupling a gap in r²SCAN+rVV10 is usually too narrow, unless the bands are inverted, so it needn't be nearer the real one than the gap without.", "The magnetic orders were compared without spin–orbit coupling, which is strong on Os, and can change which is lowest.", "r²SCAN+rVV10 can choose the wrong magnetic order, or give one to a crystal that really has none."], "caution": "Some of these results are doubtful; see the notes after them.", "values": {"formation_energy_eV_per_atom": -0.63, "energy_above_hull_meV_per_atom": 97, "cohesive_energy_eV_per_atom": 3.01, "band_gap_eV": 0.26, "gap_is_direct": false, "least_direct_gap_eV": 0.29, "density_g_per_cm3": 4.58, "volume_Å3_per_atom": 36.66, "magnetic_order": "antiferromagnetic", "kind_of_order_is_decided_in_this_method": false, "net_moment_μB_per_formula_unit": 0.0, "formation_energy_with_spin_orbit_eV_per_atom": -0.636, "band_gap_with_spin_orbit_eV": 0.14, "dimensions_of_bonding": 3, "is_polar": false, "nearest_neighbours_Å": {"Os–Br": 2.49, "Ag–Br": 2.82, "Cs–Br": 3.55}, "neighbours": {"Cs": "6 Br at 3.55 Å [CsBr₆ octahedron, angles 77 to 108°]", "Ag": "6 Br at 2.82 Å [AgBr₆ octahedron, angles 75 to 96°]", "Os": "6 Br at 2.49 Å [OsBr₆ octahedron]", "Br": "1 Os at 2.49 Å, 1 Ag at 2.82 Å (Os–Br–Ag 98°) and 1 Cs at 3.55 Å"}, "lowest_mixture_of_other_formulas": [{"formula": "Cs2OsBr6", "space_group": "I4/mmm", "share_of_atoms": 0.5, "formation_energy_eV_per_atom": -1.138, "structure_is_by_analogy": true}, {"formula": "OsBr4", "space_group": "Cmmm", "share_of_atoms": 0.278, "formation_energy_eV_per_atom": -0.218, "structure_is_by_analogy": true}, {"formula": "AgBr", "space_group": "Fm-3m", "share_of_atoms": 0.222, "formation_energy_eV_per_atom": -0.436, "structure_is_from": "the Materials Project"}], "energy_above_that_mixture_meV_per_atom": 97}, "structure": {"cell": {"a": 6.973, "c": 7.836}, "sites": [["Cs", "1a", 0, 0, 0], ["Ag", "1d", "1/3", "2/3", 0.5], ["Os", "1f", "2/3", "1/3", 0.5], ["Br", "6l", 0.3839, 0.0364, 0.6852]], "relaxed_in": "r²SCAN+rVV10", "before_relaxation": {"source": "a calculated one from the Alexandria database", "space_group": "P312", "cell": {"a": 7.154, "c": 7.941}, "sites": [["Cs", "1a", 0, 0, 0], ["Ag", "1d", "1/3", "2/3", 0.5], ["Os", "1f", "2/3", "1/3", 0.5], ["Br", "6l", 0.387, 0.0399, 0.6811]]}}, "notes_on_the_results": {"notes": ["Through its 6 Br, Ag shares edges with 3 Os. Through its 6 Br, Os shares edges with 3 Ag. That count leaves out Cs.", "The magnetic order is undecided, since the lowest states are too close to rank with confidence.", "The gap depends on the order: in r²SCAN+rVV10 and on the same k-points, another state, with a net moment of 2.0 μB per formula unit, has a gap that is 0.05 eV narrower."], "on_the_method": {"known_error": "On compounds with a large volume per atom in our tests, it missed measured formation enthalpies by 0.06 eV per atom and volumes by 1.7% on average. Its competing phases and elements may have used any of our builds. Put on one zero, their energies agreed within 0.13 meV per atom in nine of ten, but about one magnetic run in fifty ended in another state."}}, "run_times": {"relaxation_and_ground_state": ["The learned potential PET-MAD, first guess at the structure, which DFT may not use (9 atoms): 9 s on 4 vCPUs (Intel Xeon).", "r²SCAN+rVV10 single point, 3 runs (9 atoms): from 5 s (4×4×4 k-mesh, light settings) to 40 s (4×4×4 k-mesh, spin-polarised, light settings) on 4 vCPUs, summing to 64 s.", "r²SCAN+rVV10 single point, 6 runs (spin-polarised): from 15 s to 40 s (both of those: 18 atoms, 32 k-points, light settings) on 16 vCPUs, summing to 2.5 min.", "r²SCAN+rVV10 relaxation, 3 runs (spin-polarised): from 16 s (9 atoms, 150 k-points, 2 steps) to 32 s (18 atoms, 75 k-points, 2 steps) on 16 vCPUs (Intel Xeon), summing to 75 s.", "r²SCAN+rVV10 single point with band energies, 4 runs (18 atoms, spin-polarised): from 25 s (32 k-points, bands at 9 k-points) to 65 s (75 k-points, bands at 42 k-points) on 16 vCPUs (Intel Xeon), summing to 3.0 min.", "r²SCAN+rVV10+SOC single point with band energies, 2 runs (18 atoms, 32 k-points): 48 s (bands at 9 k-points) and 50 s (with a search for the band edges over many further k-points) on 16 vCPUs (Intel Xeon).", "Together these used 2.3 vCPU-hours."]}}